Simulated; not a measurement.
{"property": "binding of a point defect to a dislocation", "host": "GaAs", "host_structure": "zinc-blende", "dislocation": "perfect screw dislocation", "burgers_vector": "1/2⟨110⟩, 4.01 Å long", "line": "⟨110⟩", "form": "glide set, reconstructed with a double period, which in r²SCAN lies 0.04 eV/Å above the lowest form found", "defect": "Sn in place of Ga", "series": ["Substitutes for Ga, and its vacancy, at the perfect screw dislocation (glide set) in GaAs, by defect", "Sn in place of Ga at the dislocations of GaAs, by dislocation"], "definition": "The defect's energy in the perfect crystal less that at its best place found at the core, each over the same cell without it, so that a positive value means attraction. The defect is defined by the atoms added and removed, and may take any shape. The main value has the Fermi level at the middle of each method's own gap, and on each side the charge that HSE06 makes stable there, among those found. The cores' own bands keep their filling.", "cell": "A periodic cell of 576 atoms, 16.0 Å long along the line, has two straight dislocations of opposite sign. Each lies 20 Å from the nearest other, and the cell was strained to cancel its mean stress, except along the line. They were begun undissociated, and the cell is too small for widely split partials. One dislocation takes the defect.", "method": "Plane-wave PAW DFT in our DFT code, at 0 K, with no vibrations or spin–orbit coupling. Every run has a cutoff of 330 eV (the middle of its fade, and below the program's default for many elements), with our DFT code's larger frozen core for As, and Gaussian smearing of 0.01 eV. r²SCAN relaxed the structures, at its own lattice. The values in HSE06 and a dielectric-dependent r²SCAN hybrid (8.6% exact exchange, which is 1/ε∞ in r²SCAN) are single points on those. Each supercell's energy follows our DFT code's search for lower electronic states, magnetic ones included. The reference is a perfect supercell of 576 atoms with the same length along the line. Forces are under 0.02 eV/Å, at the k-point (¼, ¼, ¼). Charged cells have Kumagai and Oba's correction, with r²SCAN's static permittivity (a mean of 13.7), and the two cells are aligned by the potential at the atoms farthest from the cores. A charge counts only where our own test finds its carriers bound to the defect, and not spread through the cell or along a core. A carrier that only a hybrid's own relaxation would trap is missed.", "search": "At the core the learned potential PET-MAD made 63 relaxations, from unlike sites and from random leaps. At each charge of the main search another learned potential relaxed 43 starts. DFT relaxed 20 structures: the lowest of those and some sites picked for their strain or bonding, and at other charges its own lowest and some with a bond opened. The perfect crystal was searched likewise, with 6 in DFT.", "known_errors": "This kind of calculation missed its small check against measurements. In Si, r²SCAN binds neutral O 44% and neutral B 90% more strongly than measured, and neutral Au 53% more weakly, though measurements average over sites. A weaker check of sites, mostly against images of nitride alloys, passed with 9 of 10: in eight cases in GaN, AlN and diamond (four from one experiment) r²SCAN puts the solute on the observed side of the core, as its size alone would, and in GaN it picks the dislocation that gathers more Al, but not the one that gathers more Mg. Binding energies in other hosts, and the charge levels, are unchecked. In 15 repeats, a cell with 1.8 times the atoms changed r²SCAN's binding by 0.025 eV (3%) on average, and by up to 0.08 eV (20%) for a charged dopant in GaAs. In 5, a longer line changed it by 0.016 eV (1%) on average. In 29 random cases, two searches from different seeds, one twice as wide and neither with exchanges of atoms, gave main values within 0.05 eV in 25. For a vacancy and an interstitial in SiC they differed by 0.6 and 0.7 eV (19 and 66%). In 6 cases the energy at some charge differed by over 0.1 eV, so the other charges and the levels are less sure. On 67 bindings in 14 semiconductors, r²SCAN in VASP differed by 0.024 eV (2%) on average, and at most by 0.18 eV (43%), for Cu in InP. That leaves out five in which VASP ended in another spin state, and those in which it gave no value. In 58 tests of r²SCAN, PBEsol and RPBE on small cells, these settings gave forces within 0.5% of those at 600 eV with the default cores.", "charge": {"at_the_core": 1, "in_the_perfect_crystal": 1}, "binding_energy_eV": {"r²SCAN": 0.47, "HSE06": 0.48, "dielectric-dependent r²SCAN hybrid": 0.48}, "agreement": "All find attraction. They span 0.01 eV, or 2% of their mean size.", "by_charge": {"+1": {"r²SCAN at the core": "3 As + 1 Ga at 2.59–2.83 Å, 0.0 μB", "r²SCAN in the perfect crystal": "4 As at 2.60 Å, 0.0 μB", "binding_eV": {"r²SCAN": 0.47, "HSE06": 0.48}}, "0": {"r²SCAN at the core": "3 As + 1 Ga at 2.56–2.75 Å, 1.0 μB", "r²SCAN in the perfect crystal": "leaves electrons in a band"}, "−1": {"r²SCAN at the core": "3 As + 1 Ga at 2.53–2.71 Å, 0.0 μB", "r²SCAN in the perfect crystal": "3 As + 3 Ga at 2.63–3.19 Å, 0.0 μB, and metastable, as freeing carriers to a band gains 1.26 eV"}, "−3": {"r²SCAN at the core": "changes the other dislocation's bonds, probably by passing carriers to it", "r²SCAN in the perfect crystal": "not calculated"}}, "charge_levels": {"about": "Transitions between the charges that count, in eV above the perfect crystal's valence edge, so with no shallow, hydrogen-like ones. HSE06 has only the charges that r²SCAN makes stable in or near its gap, at the core or in the crystal. The core's are given only within the window in which the clean core stays neutral, as judged by the clean array's bands and by opening a bond to trap two carriers. Here it's narrowed by a deeper trap, which separate runs found by relaxing a guest's charged form without the guest.", "r²SCAN": {"crystal's_gap": 0.96, "in_the_perfect_crystal": "none found", "window": [0.14, 0.79], "at_the_core": {"+1/0": 0.52}, "binding_eV_with_the_Fermi_level_at_the_window's_ends": [0.47, 0.75]}, "HSE06": {"crystal's_gap": 1.36, "in_the_perfect_crystal": "none found", "window": [0.17, 1.1], "at_the_core": {"+1/0": 0.8, "0/−1": 0.99}, "binding_eV_with_the_Fermi_level_at_the_window's_ends": [0.48, 0.89]}}, "by_place": {"about": "r²SCAN's binding at each unlike place that it relaxed, with the charge +1 there and in the perfect crystal.", "columns": ["x from the core's middle (Å)", "y", "the clean site's volume (% over the crystal's)", "nearest atoms", "binding (eV)"], "rows": [[-1.0, 0.7, 5.5, "3 As + 1 Ga at 2.59–2.83 Å", 0.47], [-1.0, 0.7, 5.3, "3 As + 1 Ga at 2.59–2.84 Å", 0.47], [1.4, 3.8, 2.4, "4 As at 2.55–2.73 Å", 0.15], [-4.4, 0.6, -3.1, "4 As at 2.57–2.64 Å", 0.13], [-3.0, -2.7, 2.5, "4 As at 2.56–2.73 Å", 0.12], [0.5, -2.7, 5.7, "4 As at 2.62–2.68 Å", 0.11], [9.8, -9.3, 0.2, "4 As at 2.60–2.61 Å", 0.02, "between the dislocations"]]}, "structures_in_r²SCAN": {"about": "Of the main states. Atoms are given in Å from the guest, with z along the line, and at the core y normal to {111}. The crystal's nearest neighbours are 2.45 Å apart. A Löwdin charge depends on its basis, and suits only a comparison of the two places.", "clean_core": {"period_ang": 8.02, "in_8.02_ang_of_line": {"rings_of_3_4_5_or_7_atoms": {"5": 4, "7": 8}, "atoms_without_their_four_usual_neighbours": {"As bonded to 1 As and 3 Ga": 2, "Ga bonded to 3 As and 1 Ga": 2}}, "shortest_and_longest_bonds_ang": {"Ga–As": [2.39, 2.62], "As–As": [2.59, 2.59], "Ga–Ga": [2.61, 2.61]}, "least_and_greatest_bond_angle_deg": [91, 127]}, "at_the_core": {"ang_from_the_core's_middle": 1.2, "clean_site's_Voronoi_volume_percent_over_the_crystal's": 5.5, "clean_site's_neighbours": {"As": 3, "Ga": 1}, "electron's_potential_energy_at_the_clean_site_over_the_far_atoms'_eV": 0.24, "nearest_atoms": "3 As + 1 Ga at 2.59–2.83 Å", "ang_off_its_site": 0.1, "host_atoms_that_moved_over_0.3_bonds": 0, "Lowdin_charge_e": 0.36, "moment_added_to_the_cell_muB": 0.0, "charge_correction_eV": 0.05, "atoms": ["Sn 0.00 0.00 0.00", "As 0.09 2.55 0.45", "As 1.69 -1.20 1.59", "As -2.25 -0.95 1.07", "Ga -0.14 0.03 -2.83", "Ga -3.49 -0.11 -0.94", "Ga -1.13 3.30 -1.53", "As -2.32 -0.97 -2.90", "Ga 1.52 -3.54 0.56", "Ga 2.46 3.10 -0.09", "Ga 3.88 -0.18 1.25", "Ga -1.12 3.15 2.58", "As 0.07 2.38 -3.52", "As -0.79 -4.20 -0.19", "Ga -2.07 -3.39 1.66", "As -3.40 2.35 -1.24"]}, "in_the_perfect_crystal": {"nearest_atoms": "4 As at 2.60 Å", "ang_off_its_site": 0.0, "host_atoms_that_moved_over_0.3_bonds": 0, "Lowdin_charge_e": 0.5, "moment_added_to_the_cell_muB": 0.0, "charge_correction_eV": 0.05, "atoms": ["Sn 0.00 0.00 0.00", "As 1.23 -0.87 -2.12", "As 1.23 -0.87 2.12", "As -2.45 -0.87 0.00", "As 0.00 2.60 0.00", "Ga -0.02 0.02 -4.06", "Ga -0.02 0.02 4.06", "Ga -1.18 3.31 -2.05", "Ga -3.51 0.01 -2.05", "Ga -3.51 0.01 2.05", "Ga -1.18 3.31 2.05", "Ga 3.53 0.01 -2.01", "Ga 1.16 -3.34 2.01", "Ga 3.53 0.01 2.01", "Ga 1.16 -3.34 -2.01", "Ga -2.33 -3.34 0.00", "Ga 2.37 3.31 0.00"]}}, "run_times": ["r²SCAN relaxation of the host alone in the dipole's cell, with a search for lower electronic states, in our DFT code (576 atoms): 50 s on one H100.", "a search of a defect's sites and shapes, with the learned potential PET-MAD, 2 runs (576 atoms): 151 to 287 s each on 16 vCPUs (AMD EPYC, Intel Xeon).", "r²SCAN relaxation of the defect in the dipole's cell, with a search for lower electronic states, in our DFT code, 20 runs (576 atoms): 47 to 109 s each on one H100.", "relaxations with a learned potential, and not DFT, 7 runs (576 atoms): 4 to 10 s each on one shared H100.", "HSE06 single point of the defect in the dipole's cell, with a search for lower electronic states, in our DFT code, 3 runs (576 atoms): 98 to 112 s each on one H100.", "HSE06 single point of the host alone in the dipole's cell, with a search for lower electronic states, in our DFT code (576 atoms): 85 s on one H200.", "r²SCAN relaxation of carriers that the clean core traps, in the dipole's cell, with a search for lower electronic states, in our DFT code, 3 runs (576 atoms): 52 to 392 s each on one H200.", "HSE06 single point of carriers that the clean core traps, in the dipole's cell, with a search for lower electronic states, in our DFT code, 2 runs (576 atoms): 87 to 94 s each on one H200.", "r²SCAN relaxation of carriers that the clean core traps, in the dipole's cell, with a search for lower electronic states, in our DFT code (576 atoms): 57 s on one H100.", "dielectric-dependent r²SCAN hybrid single point of the defect in the dipole's cell, with a search for lower electronic states, in our DFT code (576 atoms): 128 s on one H100.", "dielectric-dependent r²SCAN hybrid single point of the host alone in the dipole's cell, with a search for lower electronic states, in our DFT code (576 atoms): 117 s on one H200.", "r²SCAN relaxation of the host alone in the perfect supercell, with a search for lower electronic states, in our DFT code (576 atoms): 41 s on one H100.", "r²SCAN relaxation of the defect in the perfect supercell, with a search for lower electronic states, in our DFT code, 6 runs (576 atoms): 46 to 147 s each on one H100.", "HSE06 single point of the defect in the perfect supercell, with a search for lower electronic states, in our DFT code (576 atoms): 109 s on one H100.", "HSE06 single point of the host alone in the perfect supercell, with a search for lower electronic states, in our DFT code (576 atoms): 87 s on one H200.", "dielectric-dependent r²SCAN hybrid single point of the defect in the perfect supercell, with a search for lower electronic states, in our DFT code (576 atoms): 125 s on one H100.", "dielectric-dependent r²SCAN hybrid single point of the host alone in the perfect supercell, with a search for lower electronic states, in our DFT code (576 atoms): 114 s on one H200."]}